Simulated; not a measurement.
{"formula": "TiSn2O4", "space_group": "P4_2/mbc", "property": "lattice thermal conductivity", "of": {"temperature_K": 300}, "method": {"name": "the phonons' Boltzmann equation with three-phonon, four-phonon and isotope scattering, and wave-like tunnelling between branches, on forces from r²SCAN", "program": "The DFT code, phono3py 4.13 and FourPhonon 1.3, with our own scripts for the force constants", "known_error": "In our test of r²SCAN near 300 K on 7 crystals with such strongly damped phonons, it was typically a factor of 1.4 from the measured value, and mostly too low."}, "notes": ["The crystal is taken as perfectly ordered, and any mixing of its elements on one kind of site, as in a solid solution, would usually lower the conductivity, and greatly if their masses differ widely.", "The conductivity is a mean over directions, for the perfect lattice as it is at 0 K, whether or not that survives to this temperature.", "The force constants were fitted to the forces in 50 randomly displaced supercells, with Born charges found by perturbation theory with r²SCAN.", "The strongest bonds set the cubic forces' share, which says little of a loosely held atom.", "The carriers' medians are weighted by the heat that each mode carries, and that of the free path needn't be the product of the other two. These medians follow whichever modes still carry the heat, so more scattering can raise them.", "The carriers' speed along a direction is only its part that way, and the figures that name no direction are of the mean.", "Branches are counted from the lowest at each wavevector.", "The phonons' mesh has 225 wavevectors, and a listed mode's share of the heat is that of all its equivalent wavevectors together. The modes nearest Γ also stand for the longer waves that the mesh misses, so their shares, and those of the lowest frequencies, depend on the mesh.", "Tunnelling between branches is in the conductivity, and is left out of the shares of the heat and of the medians. Tunnelling isn't calculated again for any figure in grains, with one isotope or without four-phonon scattering.", "The grains' walls are taken to scatter every phonon.", "Wavevectors q are in the reciprocal axes of the conventional cell.", "The values leave out spin–orbit coupling.", "The remaining notes are on the crystal's structure and ground state.", "The gap in r²SCAN is typically 20 to 30% too narrow, by our tests."], "caution": "Some of these results are doubtful; see the notes after them.", "structure": {"cell": {"a": 8.535, "c": 5.922}, "sites": [["Ti", "4d", 0, 0.5, 0.25], ["Sn", "8h", 0.148, 0.1633, 0], ["O", "8g", 0.3366, 0.8366, 0.25], ["O", "8h", 0.0979, 0.6191, 0]], "relaxed_in": "r²SCAN", "starting_structure": "a calculated one from the Materials Project"}, "values": {"conductivity_W_per_m_K": 3.3, "conductivity_by_axis_W_per_m_K": {"a": 2.2, "b": 2.2, "c": 5.6}, "isotopically_pure_conductivity_W_per_m_K": 3.3, "conductivity_in_100_nm_grains_W_per_m_K": 2.6, "lattice_thermal_diffusivity_mm2_per_s": 1.5, "isochoric_heat_capacity_MJ_per_m3_K": 2.18, "heat_carriers": {"median_free_path_nm": 25, "median_speed_km_per_s": 2.4, "median_lifetime_ps": 9.3, "percent_of_heat_capacity_that_carries_half_the_heat": 1.1}, "heat_carriers_along_the_best_direction": {"median_speed_km_per_s": 2.2, "median_lifetime_ps": 5.1, "percent_of_heat_capacity_that_carries_half_the_heat": 2.1}, "heat_carriers_along_the_worst_direction": {"median_speed_km_per_s": 2.0, "median_lifetime_ps": 14, "percent_of_heat_capacity_that_carries_half_the_heat": 0.25}, "frequency_below_which_heat_is_carried_cm-1": {"50%": 41, "90%": 258}, "percent_of_heat_by_frequency_cm-1": {"0 to 50": 58, "50 to 100": 15, "100 to 150": 4, "150 to 200": 8, "200 to 250": 5, "250 to 300": 6, "300 to 350": 2, "over 350": 4}, "percent_of_heat_by_branch": {"1": 27, "2": 19, "3": 11, "4": 1, "5": 8, "6": 2, "7 to 84": 33}, "modes_that_carry_the_most_heat": [{"branch": 2, "at": "q = (1/5, 0, 1/9)", "equivalent_wavevectors": 8, "frequency_cm-1": 26, "speed_km_per_s": 2.4, "lifetime_ps": 38, "percent_of_heat": 4.5}, {"branch": 3, "at": "q = (1/5, 0, 0)", "equivalent_wavevectors": 4, "frequency_cm-1": 30, "speed_km_per_s": 3.6, "lifetime_ps": 24, "percent_of_heat": 4.2}, {"branch": 1, "at": "q = (2/5, 1/5, 1/9)", "equivalent_wavevectors": 16, "frequency_cm-1": 29, "speed_km_per_s": 3.1, "lifetime_ps": 14, "percent_of_heat": 4.0}, {"branch": 1, "at": "q = (1/5, 1/5, 1/9)", "equivalent_wavevectors": 8, "frequency_cm-1": 15, "speed_km_per_s": 2.2, "lifetime_ps": 39, "percent_of_heat": 3.4}, {"branch": 1, "at": "q = (2/5, 1/5, 0)", "equivalent_wavevectors": 8, "frequency_cm-1": 27, "speed_km_per_s": 4.1, "lifetime_ps": 12, "percent_of_heat": 3.1}, {"branch": 1, "at": "q = (1/5, 0, 1/9)", "equivalent_wavevectors": 8, "frequency_cm-1": 26, "speed_km_per_s": 2.5, "lifetime_ps": 23, "percent_of_heat": 2.8}, {"branch": 3, "at": "q = (1/5, 0, 1/9)", "equivalent_wavevectors": 8, "frequency_cm-1": 41, "speed_km_per_s": 3.7, "lifetime_ps": 8.9, "percent_of_heat": 2.6}, {"branch": 5, "at": "q = (1/5, 1/5, 0)", "equivalent_wavevectors": 4, "frequency_cm-1": 51, "speed_km_per_s": 3.9, "lifetime_ps": 15, "percent_of_heat": 2.4}], "heat_capacity_weighted_anharmonic_linewidth_percent_of_frequency": 5.8, "cubic_forces_at_classical_thermal_displacements_percent_of_harmonic": 17, "four_phonon_percent_of_heat_carrying_phonons_scattering": 14, "tunnelling_percent_of_conductivity": 17}, "ground_state": {"method": "r²SCAN", "program": "dft", "energy_above_hull_meV_per_atom": 23, "magnetic_order": "none"}, "notes_on_the_results": {"notes": ["The conductivity would be 16% higher without four-phonon scattering, and 4% lower in the relaxation-time approximation.", "Our own correction for the longest sound waves, which phono3py's mesh samples poorly, gives 10% of the conductivity.", "At 300 K its phonons are strongly damped. Heat then also shifts their frequencies, which is left out, and can change the value by a third or more.", "In its harmonic spectrum, by frozen waves, a mode at Γ or on the zone's boundary is too soft, beside the calculation's noise, to be sure of its frequency or that it's real."]}, "run_times": {"this_property": ["Drawing of randomly displaced supercells: 3 s on 4 vCPUs (AMD EPYC).", "r²SCAN single point, 30 runs: from 16 s (84 atoms, 6 k-points) to 71 s (112 atoms, 4 k-points) on 16 vCPUs, summing to 16 min.", "r²SCAN single point, 9 runs: from 3 s (140 atoms, 4 k-points) to 6 s (140 atoms, 9 k-points) on one H100 GPU, summing to 33 s.", "r²SCAN single point, 15 runs: from 39 s (112 atoms, 3 k-points) to 1.9 min (84 atoms, 2×2×2 k-mesh) on 4 vCPUs, summing to 20 min.", "r²SCAN DFPT permittivity and Born charges with their ground state (28 atoms, 54 k-points, 54-point k-mesh for the density and further k-points of its own for the field's response): 76 s on 16 vCPUs (AMD EPYC).", "phono3py and FourPhonon, phonon Boltzmann transport with three-phonon scattering and randomly sampled four-phonon processes, after a fit of force constants to given forces (28 atoms, 225 three-phonon q-points): 4.2 min on 16 vCPUs (AMD EPYC).", "Together these used 7.1 vCPU-hours and 33 s of an H100."]}}